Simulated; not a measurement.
{"what": "Modifying a surface, as before an etch: added I, on bare Rh(100)", "coverage": "4 I atoms in the cell, which is 3.5 per nm², or 1/4 for each (1×1) cell of the unreconstructed face", "series": "The coverage changes, through 1, 4, 8, 12 and 16 in the cell.", "method": "Plane-wave PAW DFT in our DFT code, with a smooth cutoff centred on 570 eV, a Γ-centred 3×3 mesh, a dipole correction, and Gaussian smearing of 0.2 eV, extrapolated to zero. Slabs and gases were relaxed in r²SCAN+rVV10. RPBE and rev-vdW-DF2 are single points on the r²SCAN+rVV10 structures and lattice, and of those only rev-vdW-DF2 has dispersion. The cell keeps the untreated lattice, so a modified layer can be strained. Energies have no zero-point, thermal or spin–orbit terms, and none is a barrier. Each slab's energy had a search for lower electronic states, spin-polarised ones included. Each gas is the lowest of a few shapes, in each functional's own lowest spin, which needn't be the measured ground state.", "starting_surface": "Rh₈₀, over 114.8 Å². The slab was cut from the bulk crystal, with 5 atomic layers. The lowest 2 are held at the bulk's places.", "search": "Basin hopping with short anneals, on the learned potentials PET-MAD-XS and PET-MAD-S (1.6), which have no spin, tried 10,434 structures, with the added atoms on the surface, in its bonds and beneath it. The lowest structures with other added elements were also tried here, first on a learned potential. The surface's own atoms could move, but none was added or lost. A structure didn't count if a molecule had come off, if two like added atoms had bonded, if one lay among the held atoms, or if it stood over 6 Å above the starting top. DFT calculated 16 of them and relaxed 3, with PET-MAD-S choosing the optimiser's steps. DFT ranked them without spin, apart from the few that had a search for lower states. The lowest in this cell needn't be the real surface's form, nor one that it can reach.", "known_errors": "This kind's check against measurements passed for structures, and missed for energies and levels. In r²SCAN+rVV10, 25 bond lengths of adatoms on metals, Si and Ge were off by a mean 1.3% (0.03 Å), and the commonest site was right in all 30 layers, though for I on Ni(100) the lowest structure was a rebuilt one, and not the measured overlayer. It overbound H, O, Cl and I on metals by a mean 12% of the bond to the free atom (0.41 eV in 14 cases, against a mark of 8%), and by 28% in the four with a halogen. On those 14, rev-vdW-DF2 erred by 12% and RPBE by 5%. They take the lowest calculated coverage, which can be below the measured one. In r²SCAN+rVV10, eight changes of a work function, ionisation energy or electron affinity were off by a mean 38% (0.51 eV, against a mark of 25%), and 11 of 12 measured signs were right. The largest error was 87% (2.6 eV), for O on diamond, where the search found a rebuilt layer that the real surface needn't have. Against nine measured enthalpies of reactions among main-group gases, the bare electronic energies were off by a mean 2% (0.16 eV) in r²SCAN+rVV10, 8% in RPBE, 5% in rev-vdW-DF2 and 2% in HSE06. Against four of tungsten's fluorides, which also lack spin–orbit coupling, r²SCAN+rVV10 overbound by a mean 7% (0.9 eV). Removal energies haven't been checked against measurements, and aren't etch rates. They can jump by several eV between coverages, with how well the hole heals. Of about 1,600 whose remaining atoms another calculation also reached, a fifth were over 10% lower with the rest in its lowest known form. RPBE's removal energies can be far below the others'. In one test each on Si, TiN and HfO₂, relaxing the slabs in RPBE at its own volume raised them by 1, 5 and 19% (up to 0.65 eV), which closed under a fifth of that difference. A second search, twice as hard and from another seed, ended over 0.05 eV a cell above or below the first in 3 of 78 plain overlayers, and in 33 of 76 rebuilt layers. Those 33 differed by a median 3% of the mean reaction energy (0.04 eV), and four by over 10%. On the same structures and one k-point, VASP differed from our DFT code by a mean 0.7% in both 173 reaction energies (0.01 eV) and 100 removal energies (0.03 eV).", "doubts": ["Some of these results are doubtful; see the notes after them."], "lowest_structure_in_r²SCAN+rVV10": "The added atoms lie on the surface, and break none of its back bonds.", "reaction_energies_eV (negative is downhill)": [{"reaction": "1/2 I₂(g) → I(surface)", "mean_from_the_starting_surface": {"r²SCAN+rVV10": -3.0, "RPBE": -1.96, "rev-vdW-DF2": -2.65}, "methods_on_its_sign": "they agree", "mean_from_1_to_4_in_the_cell": {"r²SCAN+rVV10": -2.98, "RPBE": -1.94, "rev-vdW-DF2": -2.63}}, {"reaction": "I(g) → I(surface)", "mean_from_the_starting_surface": {"r²SCAN+rVV10": -4.05, "RPBE": -2.96, "rev-vdW-DF2": -3.77}, "methods_on_its_sign": "they agree"}, {"reaction": "HI(g) → I(surface) + 1/2 H₂(g)", "mean_from_the_starting_surface": {"r²SCAN+rVV10": -2.96, "RPBE": -1.92, "rev-vdW-DF2": -2.64}, "methods_on_its_sign": "they agree"}], "taking_off_an_atom": {"about": "The energy to take one atom of the surface into the gas, alone or with ligands from within 5 Å. PET-MAD-S ranked up to 12 unlike atoms that have enough within that reach, mostly with only their own and the nearest others, and DFT relaxed what the easiest of those left behind. That had no further search, so each value is an upper bound on its reaction's energy in this cell. A lone atom was taken from a modified site. Bonds and moves are net changes, since a like atom can drop into the hole. Only these products were tried.", "from_this_surface": [{"leaves_as": "Rh(g)", "its_unpaired_electrons_in_r²SCAN+rVV10": 3, "energy_eV": {"r²SCAN+rVV10": 6.46, "RPBE": 5.37, "rev-vdW-DF2": 6.74}, "methods_on_the_sign": "they agree", "bonds_cut": {"Rh–Rh": 8, "Rh–I": 1}, "atoms_tried": 1, "largest_move_of_the_rest_Å": 0.1, "doubts": ["Some of these results are doubtful; see the notes after them."], "notes_on_the_results": {"doubts": ["It's magnetic in r²SCAN+rVV10 (6.4 μB over all atoms) but hardly or not at all in RPBE, so that may be r²SCAN's known excess of magnetism."]}}, {"leaves_as": "RhI₃(g)", "its_unpaired_electrons_in_r²SCAN+rVV10": 0, "energy_eV": {"r²SCAN+rVV10": 10.63, "RPBE": 6.96, "rev-vdW-DF2": 9.65}, "methods_on_the_sign": "they agree", "bonds_cut": {"Rh–Rh": 8, "Rh–I": 11}, "its_ligands": "It had 1 of its 3 ligands, and took 2 from other atoms.", "atoms_tried": 1, "largest_move_of_the_rest_Å": 0.08, "doubts": ["Some of these results are doubtful; see the notes after them."], "notes_on_the_results": {"doubts": ["In r²SCAN+rVV10 the program warned of: unconfirmed nonmagnetic state."]}}], "from_the_starting_surface": [{"leaves_as": "Rh(g)", "its_unpaired_electrons_in_r²SCAN+rVV10": 3, "energy_eV": {"r²SCAN+rVV10": 6.48, "RPBE": 5.55, "rev-vdW-DF2": 6.83}, "methods_on_the_sign": "they agree", "bonds_cut": {"Rh–Rh": 8}, "atoms_tried": 1, "largest_move_of_the_rest_Å": 0.04, "doubts": ["Some of these results are doubtful; see the notes after them."], "notes_on_the_results": {"doubts": ["In r²SCAN+rVV10 the program warned of: unconfirmed nonmagnetic state."]}}]}, "the_modified_layer": {"about": "All in r²SCAN+rVV10, as means over each group. For the surface's own atoms, two numbers are the values before and after the modification. Bonds are judged by distance. A back bond joins two of the starting surface's atoms, other than H and terminal groups, and counts as broken once it's 25% longer or another atom has gone into it. ICOHP (more negative for a stronger covalent bond, and not a bond energy) and the bond order ICOBI come from our DFT code's own, still provisional projection, and compare only between bonds of the same elements. Bader's charges are left out where their basins are in doubt. Löwdin's depend on the projection, and show only trends.", "added_atoms": [{"atoms": "4 I, bonded to 4 Rh", "height_over_those_Å": 1.88, "Bader_charge_e": -0.08, "Löwdin_charge_e": 0.12, "I–Rh": {"length_Å": 2.692, "ICOHP_eV": -1.67, "ICOBI": 0.28}}], "lowest_and_highest_added_atom_over_the_starting_top_Å": [1.9, 1.9], "mean_distance_to_the_nearest_like_added_atom_Å": {"I": 5.36}, "the_surface's_atoms": [{"atoms": "16 Rh, bonded to 1 I of the added atoms", "rise_Å": 0.02, "Bader_charge_e": [-0.04, -0.01], "change_of_Löwdin_charge_e": 0.02, "back_bonds_an_atom": {"before": 8.0, "kept": 8.0}, "kept_back_bonds": {"to": "Rh", "length_Å": [2.65, 2.659], "ICOHP_eV": [-1.33, -1.27], "ICOBI": [0.267, 0.248]}}], "broken_back_bonds_in_the_cell": 0, "the_cell's_net_and_summed_absolute_moments_μB": {"after": [6.04, 6.8], "note": "5.4 of that last sum lies on the held atoms at the slab's back, and not in the modified layer."}}, "levels_eV": {"work_function_before_and_after": {"r²SCAN+rVV10": [5.2, 4.28], "RPBE": [4.92, 4.04], "rev-vdW-DF2": [5.38, 4.35]}, "its_change": {"r²SCAN+rVV10": -0.92, "RPBE": -0.89, "rev-vdW-DF2": -1.03}}, "other_structures": {"others_that_r²SCAN+rVV10_relaxed_to_within_0.01_to_0.2_eV_a_cell": 1, "some_with_other_sites_or_bonds (which needn't be the next lowest)": [{"r²SCAN+rVV10_energy_above_this_one_eV_a_cell": 0.85, "added_atoms": "4 I bonded to 4 Rh. Broken bonds of the surface's own: 8. New ones: 8."}]}, "structure": {"about": "Relaxed in r²SCAN+rVV10, in Cartesian Å, and without its 32 deepest atoms.", "cell": [[10.714, 0.0, 0.0], [0.0, 10.714, 0.0], [0.0, 0.0, 27.0]], "added": ["I 5.36 2.68 11.41", "I 5.36 8.03 11.41", "I 0.00 8.03 11.41", "I 10.71 2.68 11.41"], "others": ["Rh 6.72 9.40 9.53", "Rh 6.72 4.04 9.53", "Rh 1.36 9.40 9.53", "Rh 1.36 4.04 9.53", "Rh 9.35 9.40 9.53", "Rh 9.35 4.04 9.53", "Rh 3.99 9.40 9.53", "Rh 3.99 4.04 9.53", "Rh 6.72 1.31 9.53", "Rh 1.36 6.67 9.53", "Rh 1.36 1.31 9.53", "Rh 6.72 6.67 9.53", "Rh 3.99 6.67 9.53", "Rh 3.99 1.31 9.53", "Rh 9.35 6.67 9.53", "Rh 9.35 1.31 9.53", "Rh 8.04 10.71 7.72", "Rh 2.68 10.71 7.72", "Rh 8.04 5.36 7.72", "Rh 2.68 5.36 7.72", "Rh 5.36 8.04 7.69", "Rh 5.36 2.68 7.69", "Rh 0.00 8.04 7.69", "Rh 10.71 2.68 7.69", "Rh 8.04 8.04 7.69", "Rh 8.04 2.68 7.69", "Rh 2.68 2.68 7.69", "Rh 5.36 5.36 7.69", "Rh 0.00 10.71 7.69", "Rh 2.68 8.04 7.69", "Rh 5.36 10.71 7.69", "Rh 0.00 5.36 7.69", "Rh 6.69 4.01 5.78", "Rh 6.69 9.37 5.78", "Rh 9.38 1.34 5.78", "Rh 1.33 4.01 5.78", "Rh 1.33 9.37 5.78", "Rh 4.02 4.01 5.78", "Rh 4.02 6.70 5.78", "Rh 4.02 1.34 5.78", "Rh 6.69 6.70 5.78", "Rh 6.69 1.34 5.78", "Rh 9.38 6.70 5.78", "Rh 1.33 6.70 5.78", "Rh 1.33 1.34 5.78", "Rh 4.02 9.37 5.78", "Rh 9.38 4.01 5.78", "Rh 9.38 9.37 5.78"]}, "notes_on_the_results": {"doubts": ["It's magnetic in r²SCAN+rVV10 (6.8 μB over all atoms) but hardly or not at all in RPBE, so that may be r²SCAN's known excess of magnetism.", "Of the starting surface: In r²SCAN+rVV10 the program warned of: unconfirmed nonmagnetic state."]}, "run_times": ["r²SCAN+rVV10 relaxation of the starting surface in our DFT code, with other functionals' single points (80 atoms): 3,024 s on 16 vCPUs (AMD EPYC).", "r²SCAN+rVV10 relaxations of a gas in our DFT code, with other functionals' single points, 6 runs (1 to 4 atoms): 29 to 3,798 s each on 8 vCPUs (AMD EPYC).", "relaxations with the treatment undone, on the learned potential PET-MAD-S (1.6): 36 s on 32 vCPUs (AMD EPYC 9755).", "r²SCAN+rVV10 relaxations of the surfaces that products leave behind, in our DFT code, with other functionals' single points, 2 runs (79 to 80 atoms): 1,570 to 7,212 s each on 32 vCPUs (AMD EPYC, Intel Xeon).", "basin hopping on the learned potentials PET-MAD-XS and PET-MAD-S (1.6), 2 runs (84 atoms): 577 to 985 s each on 16 vCPUs (AMD EPYC, Intel Xeon).", "r²SCAN+rVV10 relaxations of a coverage's candidates in our DFT code, with other functionals' single points (84 atoms): 5,891 s on 32 vCPUs (Intel Xeon).", "relaxations with a learned potential, and not DFT, 2 runs (84 atoms): 1 to 2 s each on one shared H100."]}